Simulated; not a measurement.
{"material": "4 layers of GaSe, stacked as AbbA BccB AbbA BccB", "series": ["4 layers of GaSe: the stacking changes", "GaSe in alternating (ABA) stacking: the number of layers changes"], "method": "Plane-wave PAW DFT in VASP, with static nuclei and a dipole correction, for a free-standing stack. It's relaxed in r²SCAN+rVV10 at 480 eV and 12×12 k-points, and again in each of rev-vdW-DF2, optB86b-vdW and LDA, on that method's own lattice. The lattice is the lone layer's. HSE06-D3(BJ) gives single points on the r²SCAN+rVV10 structures, at 350 eV and 6×6 k-points. Levels are generalised Kohn–Sham ones, on the mesh and the lines of symmetry, or for HSE06 on its mesh and at the main method's edges and valleys. Spin–orbit coupling is left out unless it's named, and starts with spin were tried in r²SCAN+rVV10. Each layer's type of structure is assumed, and it may never have been made in that form. The stacking is chosen, and keeps its threefold symmetry. It needn't be the lowest. The FFT grids are set by hand, so that compared runs share them, and VASP warns wherever one is under its accurate size.", "definitions": "A stacking's letters are its planes' sites from the bottom, with capitals for the anions and a space between layers. Two layers are parallel if the sites run the same way from the first plane of each to its second. The binding energy is against the layers alone on the same lattice, per area of one interface, and a spacing is between the facing planes of atoms. The potential's step is the electrostatic potential in the vacuum above less that below, and so is positive where the dipole points up. An electron's vacuum level is that much higher below than above. The polarisation is the dipole per area, which is ε₀ times the step. The moved electrons are those that cross the middle of a gap as the layers are put together.", "known_errors": ["Against measurements, r²SCAN+rVV10's mean absolute error, as a share of their mean, is 16% for the steps of BN's and four dichalcogenides' parallel stacks of 2 to 6 layers (chiefly Wang et al., arXiv:2108.07659, and Cao et al., arXiv:2407.20303; 14 values, mostly too low; 18% in changes between like cases, with 13 of 16 the right way; mark met); 0.3% for hexagonal layers' lattice constants, against their bulk crystals' (11 values, mostly too high; 2.2% in changes between like cases, with 53 of 53 the right way; mark met); 1.6% for the distances between layers' middles, against their bulk crystals' (13 values, mostly too high; 3.4% in changes between like cases, with 67 of 67 the right way; mark met). The marks are our own, and were set beforehand.", "r²SCAN+rVV10's steps are 10% off measured ones in bilayers and 20% in thicker stacks, for BN and dichalcogenides. It puts MoS₂'s above those of WS₂, MoSe₂ and WSe₂, where the one study of all four puts it lowest.", "The LDA has no long-range dispersion. Its binding energies in an early sample of bilayers differ from r²SCAN+rVV10's by 34% (144 cases, mostly below, and 50% at worst).", "Band edges and gaps weren't checked against measurements. These methods' gaps, HSE06's included, are usually under a free layer's quasiparticle gap."], "layers": [{"layer": "GaSe", "structure": "of GaSe's type", "r²SCAN+rVV10": {"own_lattice_constant_A": 3.751, "strain_percent": 0.0, "size_of_its_own_step_V": 0.0}}], "each_layer_against_the_one_below": ["parallel", "parallel", "parallel"], "lattice_constant_A": {"r²SCAN+rVV10": 3.751, "rev-vdW-DF2": 3.783, "optB86b-vdW": 3.773, "LDA": 3.706}, "binding_energy_meV_per_A2": {"r²SCAN+rVV10": 15.01, "LDA": 8.88}, "spacings_from_the_bottom_A": {"r²SCAN+rVV10": [3.314, 3.305, 3.315], "rev-vdW-DF2": [3.212, 3.21, 3.213], "optB86b-vdW": [3.212, 3.209, 3.213], "LDA": [3.097, 3.096, 3.098]}, "potential's_step_mV": {"r²SCAN+rVV10": -16.9, "rev-vdW-DF2": -24.2, "optB86b-vdW": -23.6, "LDA": -30.6, "HSE06-D3(BJ)": -14.8}, "methods_agree_on_its_sign": "yes", "polarisation_pC_per_m": {"r²SCAN+rVV10": -0.15, "rev-vdW-DF2": -0.214, "optB86b-vdW": -0.209, "LDA": -0.271, "HSE06-D3(BJ)": -0.131}, "rise_of_the_mean_potential_at_the_atoms_from_each_layer_to_the_next_mV": {"r²SCAN+rVV10": [-11.4, 19.2, -25.3], "rev-vdW-DF2": [-13.3, 26.5, -37.8], "rev-vdW-DF2 with spin–orbit coupling": [-13.3, 26.5, -37.9], "optB86b-vdW": [-13.5, 25.5, -36.0], "LDA": [-23.0, 34.1, -43.1], "HSE06": [-7.6, 16.2, -23.5]}, "electrons_moved_up_across_each_gap_1e12_per_cm2": {"r²SCAN+rVV10": [0.58, -0.67, 0.71]}, "gap_eV": {"r²SCAN+rVV10": 1.712, "rev-vdW-DF2": 1.022, "rev-vdW-DF2 with spin–orbit coupling": 1.004, "optB86b-vdW": 1.109, "LDA": 1.188, "HSE06": 2.125}, "valence_and_conduction_edges_against_the_vacuum_above_eV": {"r²SCAN+rVV10": [-5.501, -3.789], "rev-vdW-DF2": [-5.436, -4.415], "rev-vdW-DF2 with spin–orbit coupling": [-5.414, -4.41], "optB86b-vdW": [-5.405, -4.296], "LDA": [-5.337, -4.149], "HSE06": [-5.735, -3.61]}, "their_places": {"r²SCAN+rVV10": ["0.07 of the way from Γ to K, with 14%, 36%, 36% and 14% on the layers from the bottom", "Γ, with 20%, 32%, 31% and 18% on the layers from the bottom"], "rev-vdW-DF2 with spin–orbit coupling": ["0.11 of the way from Γ to K, with 15%, 35%, 35% and 15% on the layers from the bottom", "Γ, with 22%, 29%, 29% and 20% on the layers from the bottom"], "HSE06": ["0.08 of the way from Γ to M, with 14%, 36%, 36% and 14% on the layers from the bottom", "Γ, with 20%, 32%, 31% and 18% on the layers from the bottom"]}, "r²SCAN+rVV10_structure": {"cell_A": [[3.2484, -1.8754, 0.0], [3.2484, 1.8754, 0.0], [0.0, 0.0, 43.0]], "fractional_positions": {"Se": "0.0000 0.0000 0.1632; 0.0000 0.0000 0.2739; 0.3333 0.3333 0.3509; 0.3333 0.3333 0.4616; 0.0000 0.0000 0.5384; 0.0000 0.0000 0.6491; 0.3333 0.3333 0.7262; 0.3333 0.3333 0.8368", "Ga": "0.3333 0.3333 0.1902; 0.3333 0.3333 0.2468; 0.6667 0.6667 0.3780; 0.6667 0.6667 0.4345; 0.3333 0.3333 0.5655; 0.3333 0.3333 0.6220; 0.6667 0.6667 0.7532; 0.6667 0.6667 0.8098"}}, "run_times": ["r²SCAN+rVV10 relaxation in VASP, 2 runs (4 atoms): 342 to 407 s each on 8 vCPUs (AMD EPYC).", "r²SCAN+rVV10 relaxation in VASP, 2 runs (16 atoms): 1,808 to 1,988 s each on 32 vCPUs (AMD EPYC, Intel Xeon).", "r²SCAN+rVV10 relaxation in VASP (4 atoms): 218 s on 16 vCPUs (AMD EPYC).", "r²SCAN+rVV10 single point and bands in VASP (16 atoms): 831 s on 32 vCPUs (AMD EPYC).", "rev-vdW-DF2 relaxation in VASP, 2 runs (4 atoms): 113 to 240 s each on 8 vCPUs (Intel Xeon).", "rev-vdW-DF2 relaxation in VASP (16 atoms): 2,448 s on 16 vCPUs (AMD EPYC).", "rev-vdW-DF2 single point and bands in VASP (16 atoms): 297 s on 32 vCPUs (AMD EPYC).", "rev-vdW-DF2 single point and bands with spin–orbit coupling in VASP (16 atoms): 2,259 s on 32 vCPUs (Intel Xeon).", "optB86b-vdW relaxation in VASP, 2 runs (4 atoms): 100 to 213 s each on 8 vCPUs (AMD EPYC, Intel Xeon).", "optB86b-vdW relaxation in VASP (16 atoms): 1,398 s on 16 vCPUs (AMD EPYC).", "optB86b-vdW single point and bands in VASP (16 atoms): 360 s on 32 vCPUs (Intel Xeon).", "LDA relaxation in VASP, 2 runs (4 atoms): 64 to 106 s each on 8 vCPUs (AMD EPYC, Intel Xeon).", "LDA relaxation in VASP (16 atoms): 486 s on 16 vCPUs (AMD EPYC).", "LDA single point and bands in VASP (16 atoms): 365 s on 32 vCPUs (AMD EPYC).", "r²SCAN+rVV10 single points with spin in VASP (16 atoms): 1,849 s on 32 vCPUs (AMD EPYC).", "r²SCAN+rVV10 single points of the layers, together and alone, in VASP (16 atoms): 1,084 s on 32 vCPUs (AMD EPYC).", "HSE06-D3(BJ) single point in VASP (16 atoms): 1,914 s on 32 vCPUs (AMD EPYC)."]}